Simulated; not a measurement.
{"material": "amorphous SiO₂/largely crystalline HfO₂ with an oxide layer of 50% Ce and 50% Y", "family": "dipole layers between amorphous silica and largely crystalline hafnia", "design": {"dopant": "Y", "codopant": "Ce", "share": 50}, "added_cations_1e14_per_cm2": {"Ce": 3.63, "Y": 3.63}, "method": "Learned potentials made this structure. NEP89 quenched the two films, and PET-MAD relaxed them, and then, with every mass set to 25 u, melted the middle of the stack at 5000 K, held it at 3200 K for 4.5 ps, cooled it to 1400 K in 9 ps and then to 100 K, and relaxed it. r²SCAN at 500 eV (PAW, Γ point, dipole correction) then relaxed it for up to 12 steps, towards 0.12 eV/Å. Atoms tagged 0 stayed where the potentials put them, and those tagged 2 moved as one body. The undoped stacks' and crystalline oxides' values were calculated beforehand in the DFT code, with the same PAW files. A threshold shift is the vacuum step of a blank, which is the same stack with a layer of HfO₂, less this stack's.", "check_against_measurements": "This method missed its check: for six elements, differences between mean shifts were 0.32 V off, where 0.25 was allowed and predicting no change gives 0.44. That supports a large change's direction, and not its size. The other quantities are unchecked. No measured shift was compared for Ce. Measured with Y alone, in other stacks: −0.14 V for 0.1 nm of its oxide, and −0.22 V for 0.7 nm (Zheng et al., IEEE Transactions on Electron Devices, 2022).", "limits": "There is no silicon channel, gate metal or fixed charge, and the layer was put at the interface by hand. The potentials have no explicit long-range electrostatics. PET-MAD's energies favour large dipoles more than r²SCAN's do, so it probably exaggerates differences between layers. The slab's free faces can set its gap. The melt's height is fixed by an assumed volume for each oxide, which the added thickness mostly repeats.", "note": "This is one small glass. Its step scatters from glass to glass by 0.6 to 1.2 V, depending on the layer, so only the mean of many is a prediction. A state's shares are as the DFT code divides it among the atoms, and another division would give other shares.", "zero_of_the_shifts": "The blank only adds HfO₂ to HfO₂, which should shift nothing, yet its vacuum step lies 0.26 ± 0.05 V from that of the stack with no layer, for an unknown cause. So the zero of these shifts is unsure by about that much, and those from the blank were mostly more negative than the measured ones.", "threshold_shift_of_all_cells_V": {"mean": -0.413, "standard_error": 0.062, "cells": 125, "mean_from_the_stack_with_no_layer": -0.145}, "r2SCAN": {"vacuum_step_hafnia_less_silica_eV": -0.742, "slab_gap_eV": 1.558, "highest_filled_state_shares": {"O": 0.93, "Si": 0.0, "Hf": 0.05, "Ce": 0.02, "Y": 0.0}, "lowest_empty_state_shares": {"O": 0.04, "Si": 0.0, "Hf": 0.0, "Ce": 0.96, "Y": 0.0}, "threshold_shift_V": -0.933, "largest_force_left_eV_per_angstrom": 0.077, "dopants": {"Ce": {"effective_coordination_number": 4.74, "oxygen_bond_angstrom": 2.221, "share_of_its_oxygens_on_Si": 0.19, "share_of_its_oxygens_on_Hf": 0.76}, "Y": {"effective_coordination_number": 4.93, "oxygen_bond_angstrom": 2.244, "share_of_its_oxygens_on_Si": 0.41, "share_of_its_oxygens_on_Hf": 0.47}}, "Si_O_Si_bridges": 43, "oxygens_on_one_Si": 10, "O_O_bonds": 0}, "structure_from_the_learned_potentials": {"cell_angstrom": [10.5, 10.5, 29.0], "elements": "O O O Si O O O Si Si Si O O O O Si O O O O O O O O O O Si Si O O O Si Si O Si O O Si O O O Si Si Si O Si O O Si O O O O O O O O Si O Si O O Si Si O Si O Si Si O Si O O O Hf O O Hf O O Hf O O O Hf O O Hf Hf Hf O O Hf Hf O O O Hf Hf O O O O O O O Hf O Hf Hf Hf O O O O O O O Hf O O Hf O O Hf O Hf O O O Hf Hf O Hf O O O O O O O O Hf Hf O Ce Y Y O O Y O O Y O O Ce Ce O O O Ce O O O O O", "tags": "1001110110101101100000101001101011100010000010100111001000101100001101112212211111121222211122112122221221111212122211112211211111112121122221211111111111111111111111", "positions_angstrom": [[0.146, 7.214, 13.63], [8.244, 7.063, 5.039], [1.873, 1.411, 6.858], [3.409, 4.299, 11.974], [4.24, 2.48, 15.695], [2.126, 6.309, 10.091], [1.326, 9.439, 7.128], [7.378, 6.509, 10.77], [9.898, 2.661, 9.495], [7.905, 9.722, 8.335], [4.858, 3.72, 12.472], [9.821, 8.393, 6.318], [8.64, 7.169, 11.534], [3.151, 5.724, 12.684], [4.308, 3.884, 6.248], [2.564, 1.004, 11.317], [5.816, 3.212, 10.023], [9.495, 9.501, 8.664], [7.973, 9.884, 5.124], [5.726, 4.216, 5.524], [7.394, 2.097, 5.392], [3.8, 10.243, 7.353], [0.268, 1.637, 12.576], [7.485, 3.846, 7.441], [7.555, 6.031, 9.217], [7.238, 3.66, 5.828], [0.405, 1.994, 6.608], [0.829, 2.743, 10.276], [1.685, 0.011, 14.186], [1.698, 5.361, 7.594], [5.871, 9.881, 13.766], [2.68, 9.256, 7.975], [3.46, 4.078, 10.349], [2.971, 10.015, 10.87], [8.904, 1.687, 10.261], [7.784, 0.582, 7.454], [1.443, 4.853, 6.064], [3.001, 4.612, 5.553], [6.802, 5.212, 11.545], [8.394, 4.509, 5.049], [8.338, 4.94, 8.299], [3.43, 1.327, 7.248], [1.965, 6.646, 8.534], [0.536, 7.417, 8.591], [6.046, 9.206, 10.787], [4.382, 4.26, 7.852], [9.318, 4.184, 9.356], [0.031, 8.687, 7.72], [7.431, 8.528, 7.296], [2.259, 9.662, 9.485], [6.668, 0.627, 14.415], [4.558, 9.779, 10.641], [0.649, 3.451, 5.971], [0.347, 5.81, 5.261], [7.035, 9.838, 9.68], [4.195, 2.248, 6.161], [9.213, 5.822, 5.576], [9.158, 5.789, 7.203], [6.212, 3.719, 11.539], [9.852, 1.128, 5.728], [10.19, 1.675, 15.129], [1.477, 2.176, 11.633], [8.248, 0.815, 5.9], [3.086, 7.684, 7.915], [8.273, 8.459, 5.881], [10.147, 2.132, 8.003], [2.768, 9.438, 13.603], [4.374, 3.361, 9.222], [3.798, 1.894, 8.72], [0.206, 0.71, 13.982], [2.404, 9.031, 12.053], [6.145, 7.613, 10.787], [9.169, 0.902, 21.685], [5.246, 9.738, 22.386], [8.284, 3.265, 18.605], [3.972, 2.596, 23.583], [5.445, 6.059, 22.073], [0.559, 2.094, 17.502], [9.526, 7.782, 21.367], [3.64, 6.185, 14.703], [8.281, 3.72, 15.363], [10.49, 4.504, 16.9], [6.37, 8.56, 14.533], [2.865, 7.621, 23.33], [6.277, 0.534, 18.609], [1.077, 4.272, 21.89], [5.339, 2.526, 22.043], [7.799, 0.859, 23.221], [0.408, 6.268, 21.873], [6.801, 2.003, 16.6], [6.95, 8.544, 17.612], [9.13, 2.637, 16.908], [2.625, 4.275, 23.192], [3.426, 9.576, 23.778], [8.843, 3.676, 21.39], [7.209, 6.602, 20.98], [0.007, 2.47, 22.15], [1.351, 0.885, 18.933], [6.044, 8.007, 22.875], [6.894, 5.846, 23.57], [3.831, 4.179, 21.547], [6.36, 4.244, 21.666], [2.221, 4.436, 18.497], [8.759, 9.38, 23.183], [1.171, 8.216, 22.42], [0.696, 5.898, 18.374], [10.046, 7.303, 17.56], [7.783, 0.36, 19.81], [8.064, 4.813, 19.782], [8.02, 7.48, 22.744], [3.071, 1.536, 18.166], [9.168, 2.529, 23.703], [7.117, 6.013, 18.377], [1.494, 2.605, 23.755], [1.596, 6.03, 23.634], [1.149, 0.613, 22.215], [9.539, 9.828, 19.614], [6.25, 7.673, 19.315], [4.461, 7.163, 16.344], [4.697, 3.948, 17.665], [10.256, 9.709, 21.621], [3.899, 7.649, 21.671], [5.086, 2.685, 19.836], [5.044, 1.933, 17.819], [6.183, 10.416, 23.961], [7.006, 10.346, 16.545], [6.891, 9.193, 20.518], [0.556, 2.058, 20.222], [4.87, 6.136, 19.919], [2.736, 8.047, 19.951], [3.988, 4.404, 19.467], [1.722, 6.378, 20.295], [7.931, 4.172, 23.068], [7.131, 2.778, 12.46], [6.462, 0.797, 21.656], [4.421, 8.66, 19.012], [2.222, 7.418, 18.068], [6.693, 2.611, 23.551], [9.324, 5.905, 23.08], [3.849, 0.799, 21.707], [4.05, 5.887, 23.592], [9.807, 9.228, 17.527], [2.724, 0.995, 23.354], [8.632, 0.601, 17.717], [2.238, 3.25, 16.63], [8.676, 8.209, 13.823], [10.026, 5.213, 14.783], [2.19, 5.09, 15.376], [8.349, 6.482, 14.98], [8.36, 1.078, 12.143], [4.28, 10.092, 13.525], [1.133, 9.915, 17.354], [6.671, 6.628, 16.25], [8.74, 9.368, 15.827], [9.863, 5.557, 19.834], [0.574, 6.448, 11.723], [3.396, 8.931, 16.905], [2.274, 3.272, 12.497], [2.868, 8.156, 14.561], [9.59, 10.187, 13.37], [6.129, 3.118, 14.837], [4.894, 10.375, 16.564], [6.633, 9.834, 12.218], [5.415, 5.243, 14.856], [10.461, 4.811, 12.594], [1.599, 9.635, 20.093]]}, "structure_after_r2SCAN": {"cell_angstrom": [10.5, 10.5, 29.0], "elements": "O O O Si O O O Si Si Si O O O O Si O O O O O O O O O O Si Si O O O Si Si O Si O O Si O O O Si Si Si O Si O O Si O O O O O O O O Si O Si O O Si Si O Si O Si Si O Si O O O Hf O O Hf O O Hf O O O Hf O O Hf Hf Hf O O Hf Hf O O O Hf Hf O O O O O O O Hf O Hf Hf Hf O O O O O O O Hf O O Hf O O Hf O Hf O O O Hf Hf O Hf O O O O O O O O Hf Hf O Ce Y Y O O Y O O Y O O Ce Ce O O O Ce O O O O O", "tags": "1001110110101101100000101001101011100010000010100111001000101100001101112212211111121222211122112122221221111212122211112211211111112121122221211111111111111111111111", "positions_angstrom": [[0.194, 6.87, 13.367], [8.244, 7.063, 5.039], [1.873, 1.411, 6.858], [3.491, 4.195, 11.942], [4.249, 1.998, 15.425], [2.068, 6.233, 10.078], [1.326, 9.439, 7.128], [7.244, 6.39, 10.715], [9.884, 2.637, 9.502], [7.905, 9.722, 8.335], [4.854, 3.433, 12.417], [9.821, 8.393, 6.318], [8.569, 6.966, 11.416], [3.359, 5.615, 12.656], [4.308, 3.884, 6.248], [2.672, 1.03, 11.269], [5.857, 3.109, 9.97], [9.495, 9.501, 8.664], [7.973, 9.884, 5.124], [5.726, 4.216, 5.524], [7.394, 2.097, 5.392], [3.8, 10.243, 7.353], [0.372, 1.45, 12.514], [7.485, 3.846, 7.441], [7.444, 5.957, 9.163], [7.238, 3.66, 5.828], [0.405, 1.994, 6.608], [0.826, 2.746, 10.271], [1.746, -0.157, 14.179], [1.698, 5.361, 7.594], [5.958, 9.691, 13.693], [2.68, 9.256, 7.975], [3.517, 4.065, 10.32], [2.998, 10.009, 10.846], [8.902, 1.665, 10.276], [7.784, 0.582, 7.454], [1.443, 4.853, 6.064], [3.001, 4.612, 5.553], [6.664, 5.11, 11.51], [8.394, 4.509, 5.049], [8.338, 4.94, 8.299], [3.43, 1.327, 7.248], [1.965, 6.646, 8.534], [0.536, 7.417, 8.591], [6.026, 9.123, 10.727], [4.382, 4.26, 7.852], [9.33, 4.195, 9.375], [0.031, 8.687, 7.72], [7.431, 8.528, 7.296], [2.25, 9.679, 9.475], [6.826, 0.431, 14.254], [4.573, 9.76, 10.577], [0.649, 3.451, 5.971], [0.347, 5.81, 5.261], [7.029, 9.785, 9.661], [4.195, 2.248, 6.161], [9.213, 5.822, 5.576], [9.158, 5.789, 7.203], [6.219, 3.562, 11.512], [9.852, 1.128, 5.728], [9.931, 1.301, 14.865], [1.512, 2.123, 11.592], [8.248, 0.815, 5.9], [3.086, 7.684, 7.915], [8.273, 8.459, 5.881], [10.147, 2.132, 8.003], [2.831, 9.265, 13.568], [4.416, 3.333, 9.199], [3.798, 1.894, 8.72], [0.239, 0.406, 13.825], [2.457, 9.012, 12.008], [6.054, 7.525, 10.704], [9.361, 0.401, 21.445], [5.438, 9.238, 22.145], [8.426, 2.737, 18.478], [4.164, 2.095, 23.343], [5.637, 5.558, 21.833], [0.758, 1.58, 17.107], [9.722, 7.283, 21.122], [3.677, 5.958, 14.654], [8.249, 3.524, 15.395], [10.592, 3.972, 16.74], [6.505, 8.397, 14.469], [3.057, 7.121, 23.089], [6.477, 0.037, 18.443], [1.269, 3.771, 21.65], [5.531, 2.025, 21.803], [7.991, 0.358, 22.981], [0.6, 5.767, 21.633], [6.902, 1.582, 16.48], [7.361, 8.129, 17.466], [9.275, 2.254, 16.725], [2.817, 3.774, 22.952], [3.618, 9.076, 23.538], [9.066, 3.237, 21.158], [7.391, 6.106, 20.73], [0.199, 1.969, 21.91], [1.381, 0.349, 18.628], [6.236, 7.507, 22.634], [7.086, 5.346, 23.33], [4.023, 3.678, 21.307], [6.552, 3.744, 21.426], [2.358, 3.906, 18.284], [8.951, 8.879, 22.943], [1.363, 7.716, 22.18], [0.916, 5.41, 18.099], [10.298, 6.7, 16.984], [8.036, -0.105, 19.581], [8.243, 4.351, 19.554], [8.212, 6.98, 22.504], [3.197, 0.842, 17.931], [9.36, 2.028, 23.462], [7.289, 5.555, 18.134], [1.686, 2.104, 23.515], [1.788, 5.53, 23.394], [1.341, 0.112, 21.974], [9.77, 9.306, 19.36], [6.477, 7.227, 19.105], [4.638, 6.966, 16.169], [4.768, 3.386, 17.419], [10.448, 9.208, 21.381], [4.091, 7.148, 21.431], [5.222, 2.194, 19.614], [5.167, 1.368, 17.707], [6.375, 9.915, 23.72], [7.212, 9.962, 16.356], [7.155, 8.698, 20.314], [0.652, 1.538, 19.938], [5.054, 5.639, 19.66], [2.945, 7.538, 19.727], [4.135, 3.931, 19.249], [1.912, 5.868, 20.042], [8.123, 3.672, 22.828], [7.182, 2.668, 12.425], [6.654, 0.297, 21.416], [4.645, 8.189, 18.812], [2.402, 6.965, 17.842], [6.885, 2.111, 23.311], [9.516, 5.404, 22.84], [4.041, 0.299, 21.467], [4.242, 5.386, 23.352], [9.864, 8.61, 17.264], [2.916, 0.494, 23.113], [8.837, 0.153, 17.531], [2.445, 2.792, 16.373], [8.751, 7.953, 13.565], [10.072, 5.056, 14.803], [2.273, 4.84, 15.372], [8.325, 6.213, 14.67], [8.427, 0.961, 12.173], [4.358, 9.888, 13.52], [1.166, 9.358, 17.099], [6.781, 6.249, 16.051], [8.941, 9.016, 15.558], [10.026, 5.133, 19.5], [0.345, 5.884, 11.537], [3.491, 8.666, 16.801], [2.233, 3.296, 12.435], [2.891, 7.956, 14.493], [9.751, 9.872, 13.058], [6.201, 2.825, 14.811], [5.115, 9.986, 16.405], [6.669, 9.653, 12.148], [5.396, 4.905, 14.794], [10.215, 4.394, 12.65], [1.852, 9.148, 19.801]]}, "run_times": ["melt and quench of 2 cells with the learned potential PET-MAD, 64 runs (166 atoms): 2,122 to 6,489 s each on 4 vCPUs (AMD EPYC, Intel Xeon).", "r²SCAN relaxation, 128 runs (166 atoms): 437 to 18,633 s each on 16 vCPUs (AMD EPYC, Intel Xeon).", "HSE06 single point, 4 runs (166 atoms): 492 to 839 s each on 16 vCPUs (AMD EPYC)."]}